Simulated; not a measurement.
{"formula": "BaNiRuO6", "space_group": "C2", "property": "band gap and magnetic moments under pressure", "method": {"name": "r²SCAN+U (U = 2.4 eV on Ni), from cells of slightly less and more volume with the shape and atoms relaxed, at 0 K", "program": "dft", "known_error": "In our tests of r²SCAN on nine mostly stiff crystals without moments, the gap's dE/d ln V was on average 1.0 eV from the measured one and its dE/dP 7 meV per GPa, though a soft crystal's error per GPa can be many times that, and those tests say nothing of a magnet's slopes."}, "notes": ["The remaining notes are on the crystal's structure and ground state.", "r²SCAN+U can choose the wrong magnetic order, or give one to a crystal that really has none."], "caution": "Some of these results are doubtful; see the notes after them.", "values": {"gap_slope_with_pressure_meV_per_GPa": -4.0, "gap_slope_with_log_volume_eV": 0.33, "least_direct_gap_slope_with_log_volume_eV": 0.81, "log_moment_slope_with_log_volume": 0.63, "hydrostatic_bulk_modulus_GPa": 80.4}, "structure": {"cell": {"a": 5.057, "b": 9.005, "c": 5.593, "beta": 91.35}, "sites": [["Ba", "2a", 0, 0, 0], ["Ni", "2b", 0, 0.3343, 0.5], ["Ru", "2b", 0, 0.6676, 0.5], ["O", "4c", 0.099, 0.5127, 0.3059], ["O", "4c", 0.201, 0.8077, 0.3139], ["O", "4c", 0.2096, 0.207, 0.3013]], "relaxed_in": "r²SCAN+U (U = 2.4 eV on Ni)", "starting_structure": "a calculated one from the Alexandria database"}, "ground_state": {"method": "r²SCAN+U", "program": "dft", "energy_above_hull_meV_per_atom": 85, "band_gap_eV": 0.38, "magnetic_order": "antiferromagnetic"}, "notes_on_the_results": {"notes": ["With 1% less and more volume (steps of 0.01 in ln V), and the shape and atoms relaxed, in the same magnetic order, the pressure changes by +0.81 and −0.79 GPa, which is a bulk modulus of 80.4 GPa. Each 1% of volume changes a by 0.15%, b by 0.22% and c by 0.64%, and the angles too.", "The r²SCAN+U gap changes by −4 meV when squeezed and by +3 meV when stretched, so dE/d ln V is 0.33 eV and dE/dP is −4.0 meV per GPa.", "The least direct gap changes by −8 meV when squeezed and by +8 meV when stretched, so its dE/d ln V is 0.81 eV and its dE/dP is −10.1 meV per GPa.", "The integral of the spin density's size, which is 0.25 μB per atom, changes by −0.63% when squeezed and by +0.64% when stretched, so d ln m/d ln V is 0.63.", "Its elastic constants didn't settle whether the structure is mechanically stable, and these results are for it with its symmetry kept.", "A slope of under 1 eV in the volume is within the method's error, so even its sign is unsure.", "The remaining notes are on the crystal's structure and ground state.", "The crystal has moments on Ru, which has no U, and in our tests on such compounds the gap in r²SCAN+U was typically a third of HSE06's.", "The ground state leaves out spin–orbit coupling, which is strong on Ru, and can change or remove the moments, and with them the order and any gap."]}, "run_times": {"this_property": ["r²SCAN+U relaxation in a fixed cell, 7 runs (18 atoms, 144 k-points, spin-polarised): from 20 s (1 step) to 72 s (7 steps) on 16 vCPUs (AMD EPYC), summing to 5.5 min.", "r²SCAN+U single point with band energies, 3 runs (18 atoms, 144 k-points, bands at 40 k-points, spin-polarised): 25 to 28 s each on 16 vCPUs (AMD EPYC), summing to 80 s.", "Together these used 1.8 vCPU-hours."]}}